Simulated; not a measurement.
{"property": "formation energy and charge levels of a defect in a 2D semiconductor or insulator", "host": "monolayer HfS₂ (1T)", "formula": "HfS2", "defect": "Mn on a site of Hf", "symbol": "Mn_Hf", "series": ["Atoms on a site of Hf, in monolayer HfS₂, with what is put in changing", "Monolayers with Mn on the site of a cation, with the host changing"], "method": "Plane-wave PAW DFT in our DFT code, on a free-standing monolayer that repeats only in its plane, with no symmetry and no vibrations. r²SCAN+rVV10 made 77 rough relaxations in a cell of 36 sites at one k-point, from different sites, remade bonds, random moves and net spins, and from the lowest neutral shapes among 120 relaxations in the learned potential PET-MAD and in another. r²SCAN+rVV10 relaxed the lowest few at each charge in the main cell of 108 sites at Γ, and HSE06, which has no dispersion here, relaxed the lowest few of those, and each charge's shape at the next. r²SCAN+rVV10 also tried HSE06's lowest. rev-vdW-DF2 relaxed only r²SCAN+rVV10's lowest, or failing that HSE06's. Each of these three functionals has its own lattice, which is held. Forces were brought under 0.025 eV/Å. The charges from −2 to +2 were tried. The screened hybrid is a single point on HSE06's structure. It is r²SCAN with a share of exact exchange that follows the sheet's calculated screening, from 10% at short range to 100% at long range. Spin–orbit coupling is only in the values that name it, which are single points with any moment along the normal. Each listed charge's lowest state in the main cell was tested by our DFT code's search for lower electronic states. A charged cell is corrected to a lone defect by our own form of the dielectric-slab correction (after Komsa and others, Phys. Rev. X 4, 031044), with r²SCAN+rVV10's static polarisabilities and the far atoms' potentials.", "lab_check_and_known_error": "This kind missed its lab check for levels, sites and ionisation energies, and passed it for the type of doping. The levels were measured by tunnelling in Mo and W dichalcogenides on substrates, while these sheets are free, and are themselves uncertain by 0.1 to 0.35 eV. With spin–orbit shifts added, HSE06's one-electron levels missed 21 measured depths by 0.30 eV on average (14% of the gap, against a mark of 10%), mostly by being shallower, and ordered 87% of clearly different pairs rightly. Its charge transition levels missed 12 by 0.29 eV (15%), the screened hybrid's by 0.27 (14%), and both ordered only 55% rightly. HSE06 had the measured type of doping in 24 of 26 cases, and the site, shape or spin in 10 of 14, some of them measured on thicker crystals, and two hosts' ionisation energies missed by 3% on average. Before doubtful measurements were set aside those were 25 of 29, 10 of 15 and, for three hosts, 6%. No formation energy was checked against a measurement. In r²SCAN+rVV10, and mostly in Mo and W dichalcogenides, a cell about twice as large moved formation energies and levels by 0.02 eV on average (under 1% of the mean energy or gap), though a shallow carrier's can move by 0.2. In that functional VASP repeated 49 formation energies to 0.02 eV on average (0.7% of their mean size), and 99 levels to under 0.01 eV (0.3% of the gap). In 59 cases from across this kind, a search with three times the starts found an HSE06 state that was over 0.1 eV lower (4% of a typical gap) at 10 of 195 charges, by up to 0.85 eV, though at none in a Mo or W dichalcogenide.", "definitions": "A defect counts as named while its guests stay near their sites and no other atom leaves its own by most of a bond. Other defects of the same atoms, such as swaps, weren't searched in full. Charge transition levels are thermodynamic, between the lowest shapes and spins found at each charge, and include the weakly screened energy of charging a sheet in vacuum. Of the band gaps, only the screened hybrid's and G₀W₀'s have that energy too, so a level just beyond another method's edge (a negative depth) can be inside a free sheet's gap. The screened hybrid's depths can be a few tenths of an eV too large, as its gap is mostly wider than G₀W₀'s and lacks spin–orbit coupling. A substrate or a dielectric would narrow the gap, and make donors and acceptors shallower. A carrier spreads over the cell if its mean weight on the outer half of the atoms is over 60% of that on all. A charge that is only such a carrier isn't counted, and a method that doesn't hold a charge has no value for its levels. A defect that is positive at mid-gap acts as a donor, and one that is negative as an acceptor, while a neutral one may still be a deep trap. There two charges are given where a level lies within 0.1 eV, and a neutral defect's spread carrier counts as given up. The screening length is 2π times the in-plane polarisability. One-electron levels are Kohn–Sham eigenvalues above that method's valence band, aligned by the far atoms with no charge correction. They're among the ten bands on either side of the last filled one, less those that spread over the cell. Without spin or spin–orbit coupling each holds two electrons. HSE06's solid reservoirs have r²SCAN+rVV10's cells, which are scaled to its own minimum unless they hold layers, chains or molecules. In a limit that is rich in one of the host's elements, the monolayer sets the other's, and no further compound is considered. A method in which the monolayer is unstable against its elements has no such limits. Heights count from the bent sheet, and nearest atoms are in Å from the defect's middle, with z along the normal. Moments are Hirshfeld's. A small v is a vacancy.", "notes": ["The functionals differ over magnetic metals, and HSE06 suits them least, so formation energies from metallic Mn are less sure, though the levels don't rest on that. In HSE06, r²SCAN+rVV10 and rev-vdW-DF2 that metal has 4.0, 2.8 and 0.5 μB, and a cohesion of 2.3, 3.3 and 4.0 eV an atom.", "In the screened hybrid the charge +2 is stable over less than 0.15 eV, which is within the method's error."], "host_values": {"lattice_constants_Å": {"HSE06": [3.649], "r²SCAN+rVV10": [3.633], "rev-vdW-DF2": [3.629]}, "bonds_in_HSE06_Å": {"Hf–S": [2.55]}, "band_gap_eV": {"HSE06": 2.18, "screened hybrid": 3.05, "r²SCAN+rVV10": 1.63, "rev-vdW-DF2": 1.22, "r²SCAN+rVV10 with spin–orbit coupling": 1.56, "G₀W₀ from r²SCAN, on HSE06's structure": 3.04}, "valence_band_from_the_vacuum_eV": {"HSE06": -7.06, "screened hybrid": -7.5, "r²SCAN+rVV10": -6.71, "rev-vdW-DF2": -6.52, "r²SCAN+rVV10 with spin–orbit coupling": -6.64}, "static_screening_length_in_r²SCAN+rVV10_Å": 101.8, "carriers_trapped_by_the_perfect_sheet": {"about": "In the same cells and methods, the sheet with no defect was searched for a pair of holes or of electrons that traps itself, from joined atoms and broken bonds, and in HSE06 for a single carrier, from a few distortions. A positive depth means that they are lower trapped than in the band, and a negative one that the state is metastable. No barrier to trapping was calculated, and none of this was checked against a measurement.", "states": [{"carriers": "two holes", "structure_in_HSE06": "Of the host's atoms, these have drawn together: S–S from 3.65 to 2.09 Å. Of the host's atoms, these have drawn apart: Hf–S from 2.55 to 3.66 Å (×2). The sheet bends by 0.2 Å across the cell.", "transition": "(+2/0)", "above_the_valence_band_eV": {"HSE06": -0.27, "screened hybrid": 0.06, "r²SCAN+rVV10": -0.7}}]}, "formation_energy_eV_per_formula_unit": {"HSE06": -5.32, "r²SCAN+rVV10": -5.21, "rev-vdW-DF2": -4.72}}, "formation_energy_when_neutral_eV": {"from α-Mn and hcp Hf": {"HSE06": 3.81, "r²SCAN+rVV10": 3.45, "rev-vdW-DF2": 3.65}, "on the two limits": "They are lower bounds, since a guest's own compounds with the host's elements may form first, which can raise them by several eV.", "Hf-rich, with Mn from α-Mn": {"HSE06": 3.81, "r²SCAN+rVV10": 3.45, "rev-vdW-DF2": 3.65}, "S-rich, with Mn from α-Mn": {"HSE06": -1.5, "r²SCAN+rVV10": -1.76, "rev-vdW-DF2": -1.07}}, "charge_with_the_Fermi_level_at_mid_gap": {"HSE06": "0 or -1", "screened hybrid": "0 or -1", "r²SCAN+rVV10": "0", "rev-vdW-DF2": "0"}, "charges_stable_within_the_gap": {"HSE06": [0, -1, -2], "screened hybrid": [2, 0, -1, -2]}, "charge_transition_levels": [{"transition": "(+2/+1)", "caution": "Some of these results are doubtful; see the notes after them.", "from_the_vacuum_eV": {"HSE06": -6.93, "screened hybrid": -6.85, "r²SCAN+rVV10": -6.53, "rev-vdW-DF2": -6.31, "r²SCAN+rVV10 with spin–orbit coupling": -6.54}, "above_the_valence_band_eV": {"HSE06": 0.12, "screened hybrid": 0.65, "r²SCAN+rVV10": 0.17, "rev-vdW-DF2": 0.21, "r²SCAN+rVV10 with spin–orbit coupling": 0.11}, "below_the_conduction_band_eV": {"HSE06": 2.06, "screened hybrid": 2.41, "r²SCAN+rVV10": 1.45, "rev-vdW-DF2": 1.01, "r²SCAN+rVV10 with spin–orbit coupling": 1.46}, "notes_on_the_results": {"caution": ["At the charge +1 the carrier is lower when spread over the cell in HSE06 and r²SCAN+rVV10, where a higher state that holds it is counted. In HSE06 the charge +1 is never the lowest (negative U)."]}}, {"transition": "(+1/0)", "caution": "Some of these results are doubtful; see the notes after them.", "from_the_vacuum_eV": {"HSE06": -7.42, "screened hybrid": -7.7, "r²SCAN+rVV10": -7.97, "rev-vdW-DF2": -8.01, "r²SCAN+rVV10 with spin–orbit coupling": -7.97}, "above_the_valence_band_eV": {"HSE06": -0.36, "screened hybrid": -0.21, "r²SCAN+rVV10": -1.26, "rev-vdW-DF2": -1.49, "r²SCAN+rVV10 with spin–orbit coupling": -1.33}, "below_the_conduction_band_eV": {"HSE06": 2.54, "screened hybrid": 3.26, "r²SCAN+rVV10": 2.89, "rev-vdW-DF2": 2.71, "r²SCAN+rVV10 with spin–orbit coupling": 2.89}, "notes_on_the_results": {"caution": ["In HSE06 and the screened hybrid the perfect sheet's own level for trapped holes is deeper than this one or within 0.2 eV of it, so in this step the defect holds them little better, if at all. At the charge +1 the carrier is lower when spread over the cell in HSE06 and r²SCAN+rVV10, where a higher state that holds it is counted. In HSE06 the charge +1 is never the lowest (negative U)."]}}, {"transition": "(0/-1)", "from_the_vacuum_eV": {"HSE06": -6.06, "screened hybrid": -5.98, "r²SCAN+rVV10": -5.67, "rev-vdW-DF2": -5.47, "r²SCAN+rVV10 with spin–orbit coupling": -5.67}, "above_the_valence_band_eV": {"HSE06": 1.0, "screened hybrid": 1.52, "r²SCAN+rVV10": 1.04, "rev-vdW-DF2": 1.05, "r²SCAN+rVV10 with spin–orbit coupling": 0.97}, "below_the_conduction_band_eV": {"HSE06": 1.18, "screened hybrid": 1.54, "r²SCAN+rVV10": 0.59, "rev-vdW-DF2": 0.17, "r²SCAN+rVV10 with spin–orbit coupling": 0.59}}, {"transition": "(-1/-2)", "from_the_vacuum_eV": {"HSE06": -5.37, "screened hybrid": -5.32, "r²SCAN+rVV10": -5.04, "rev-vdW-DF2": -4.85, "r²SCAN+rVV10 with spin–orbit coupling": -5.04}, "above_the_valence_band_eV": {"HSE06": 1.69, "screened hybrid": 2.18, "r²SCAN+rVV10": 1.67, "rev-vdW-DF2": 1.67, "r²SCAN+rVV10 with spin–orbit coupling": 1.6}, "below_the_conduction_band_eV": {"HSE06": 0.49, "screened hybrid": 0.88, "r²SCAN+rVV10": -0.04, "rev-vdW-DF2": -0.45, "r²SCAN+rVV10 with spin–orbit coupling": -0.04}}, {"transition": "(+2/0)", "from_the_vacuum_eV": {"HSE06": -7.18, "screened hybrid": -7.27, "r²SCAN+rVV10": -7.25, "rev-vdW-DF2": -7.16, "r²SCAN+rVV10 with spin–orbit coupling": -7.25}, "above_the_valence_band_eV": {"HSE06": -0.12, "screened hybrid": 0.22, "r²SCAN+rVV10": -0.54, "rev-vdW-DF2": -0.64, "r²SCAN+rVV10 with spin–orbit coupling": -0.61}, "below_the_conduction_band_eV": {"HSE06": 2.3, "screened hybrid": 2.83, "r²SCAN+rVV10": 2.17, "rev-vdW-DF2": 1.86, "r²SCAN+rVV10 with spin–orbit coupling": 2.17}, "notes_on_the_results": {"caution": ["In HSE06 and the screened hybrid the perfect sheet's own level for trapped holes is deeper than this one or within 0.2 eV of it, so in this step the defect holds them little better, if at all."]}}], "agreement_of_the_methods": "HSE06, r²SCAN+rVV10 and rev-vdW-DF2 agree on the sign of the formation energy from the elements, and span 0.36 eV, or 9% of the largest. HSE06, screened hybrid, r²SCAN+rVV10 and rev-vdW-DF2 agree on its charge at mid-gap, though a level lies close to there. From the vacuum, the 4 functionals' (+2/+1) levels span 0.62 eV, or 28% of HSE06's gap. From the vacuum, the 4 functionals' (+1/0) levels span 0.59 eV, or 27% of HSE06's gap. From the vacuum, the 4 functionals' (0/-1) levels span 0.59 eV, or 27% of HSE06's gap. From the vacuum, the 4 functionals' (-1/-2) levels span 0.52 eV, or 24% of HSE06's gap. From the vacuum, the 4 functionals' (+2/0) levels span 0.11 eV, or 5% of HSE06's gap.", "states": [{"charge": 2, "method": "HSE06", "net_spin_μB": 3, "structure": "One Mn lies 0.08 Å along the normal and 0.05 Å sideways from a site of Hf, with 6 S at 2.35 (×2), 2.37 (×3) and 2.43 Å and 2 Hf at 3.59 Å. Of the host's atoms, these have drawn together: S–S from 3.65 to 2.04 Å. Of the host's atoms, these have drawn apart: Hf–S from 2.55 to 3.66 Å (×2).", "largest_moments_μB": ["Mn 3.43", "S -0.12", "S -0.12", "S -0.10", "S -0.05"], "Bader_charges_e": ["Mn +1.34"], "one_electron_levels_in_the_gap_eV": {"HSE06": ["1.45 (×2): up, empty, 64% on S, 25% on Mn, 12% on Hf"], "r²SCAN+rVV10 with spin–orbit coupling": ["0.99: empty", "1.05: empty", "1.55: empty"]}, "charge_correction_eV": 1.87, "nearest_atoms": ["Mn 0.00 0.00 -0.18", "S 1.58 -0.26 1.57", "S 0.56 1.51 1.57", "S -1.68 -0.97 1.21", "S 0.11 -1.97 -1.45", "S -1.65 1.07 -1.46", "S 1.78 1.03 -1.47", "Hf -3.59 0.03 -0.15", "Hf -1.77 -3.13 -0.14", "Hf 2.00 3.20 -0.16", "Hf 3.77 0.14 -0.15", "Hf -2.02 3.29 -0.32", "Hf 1.84 -3.40 -0.30"]}, {"charge": 1, "method": "HSE06", "net_spin_μB": 4, "structure": "One Mn lies 0.16 Å along the normal and 0.08 Å sideways from a site of Hf, with 6 S at 2.38 (×4), 2.69 and 2.71 Å and 2 Hf at 3.55 Å. Of the host's atoms, these have drawn together: S–S from 3.65 to 2.04 Å. Of the host's atoms, these have drawn apart: Hf–S from 2.55 to 3.60 Å and Hf–S from 2.55 to 3.61 Å. The sheet bends by 0.2 Å across the cell.", "largest_moments_μB": ["Mn 3.97", "S -0.11", "S -0.11", "S 0.07", "S 0.05"], "Bader_charges_e": ["Mn +1.32"], "one_electron_levels_in_the_gap_eV": {"HSE06": ["0.07: up, filled, 75% on S, 17% on Mn, 8% on Hf", "1.61: up, empty, 64% on S, 23% on Mn, 12% on Hf"], "r²SCAN+rVV10 with spin–orbit coupling": ["0.35: filled", "1.09: empty"]}, "charge_correction_eV": 0.47, "nearest_atoms": ["Mn 0.00 0.00 -0.27", "S 0.62 1.54 1.44", "S 1.65 -0.23 1.44", "S 0.06 -2.04 -1.47", "S -1.74 1.07 -1.47", "S -1.81 -1.04 1.43", "S 2.00 1.15 -1.69", "Hf -1.77 -3.06 0.03", "Hf -3.54 0.00 0.02", "Hf 2.06 3.19 -0.31", "Hf 3.79 0.19 -0.31", "Hf 1.83 -3.36 -0.32", "Hf -2.00 3.27 -0.33"]}, {"charge": 0, "method": "HSE06", "net_spin_μB": 3, "structure": "One Mn lies on a site of Hf, with 6 S at 2.41 Å and 6 Hf at 3.61 Å.", "largest_moments_μB": ["Mn 3.45", "S -0.08", "S -0.08", "S -0.08", "S -0.08", "S -0.08", "S -0.08"], "Bader_charges_e": ["Mn +1.38"], "one_electron_levels_in_the_gap_eV": {"HSE06": ["1.54 (×2): up, empty, 59% on S, 27% on Mn, 14% on Hf"], "r²SCAN+rVV10 with spin–orbit coupling": ["1.11 (×2): empty", "1.52: empty"]}, "nearest_atoms": ["Mn 0.00 0.00 0.01", "S 1.71 0.99 -1.37", "S 0.00 -1.97 -1.37", "S -1.71 0.99 -1.37", "S 1.71 -0.99 1.39", "S -1.71 -0.99 1.39", "S 0.00 1.97 1.39", "Hf -1.80 3.13 0.01", "Hf 1.80 3.13 0.01", "Hf 3.61 0.00 0.01", "Hf -1.81 -3.13 0.01", "Hf -3.61 0.00 0.01", "Hf 1.81 -3.13 0.01"], "next_states_found": [{"higher_by_eV": {"HSE06": 1.21}, "net_spin_μB": 5, "structure": "One Mn lies 0.36 Å along the normal from a site of Hf, with 6 S at 2.50 (×2), 2.61 (×3) and 2.72 Å and 4 Hf at 3.57 (×2) and 3.71 (×2) Å. Of the host's atoms, these have drawn together: S–S from 3.65 to 2.10 Å. Of the host's atoms, these have drawn apart: Hf–S from 2.55 to 3.59 Å and Hf–S from 2.55 to 3.60 Å. The sheet bends by 0.2 Å across the cell."}]}, {"charge": -1, "method": "HSE06", "net_spin_μB": 4, "structure": "One Mn lies on a site of Hf, with 6 S at 2.42 (×4) and 2.71 (×2) Å and 6 Hf at 3.55 (×2) and 3.60 (×4) Å. The sheet bends by 0.2 Å across the cell.", "largest_moments_μB": ["Mn 3.95", "S 0.06", "S 0.06"], "Bader_charges_e": ["Mn +1.37"], "one_electron_levels_in_the_gap_eV": {"HSE06": ["0.14: up, filled, 74% on S, 17% on Mn, 9% on Hf", "1.77: up, empty, 55% on S, 29% on Mn, 15% on Hf"], "r²SCAN+rVV10 with spin–orbit coupling": ["0.44: filled", "1.24: empty"]}, "charge_correction_eV": 0.48, "nearest_atoms": ["Mn 0.00 0.00 0.00", "S -0.06 2.02 1.34", "S 1.78 0.95 -1.33", "S -1.78 -0.95 1.33", "S 0.07 -2.02 -1.34", "S -1.89 1.10 -1.61", "S 1.89 -1.09 1.61", "Hf 1.78 3.07 0.00", "Hf -1.78 -3.07 0.00", "Hf -1.83 3.09 -0.17", "Hf 3.60 -0.04 0.18", "Hf -3.60 0.04 -0.18", "Hf 1.84 -3.10 0.17"]}, {"charge": -2, "method": "HSE06", "net_spin_μB": 5, "structure": "One Mn lies on a site of Hf, with 6 S at 2.62 Å and 6 Hf at 3.56 Å.", "largest_moments_μB": ["Mn 4.50", "S 0.06", "S 0.06", "S 0.06", "S 0.06", "S 0.06", "S 0.06"], "Bader_charges_e": ["Mn +1.29"], "one_electron_levels_in_the_gap_eV": {"HSE06": ["0.50 (×2): up, filled, 69% on S, 23% on Mn, 9% on Hf"], "r²SCAN+rVV10 with spin–orbit coupling": ["0.80 (×2): filled"]}, "charge_correction_eV": 1.92, "nearest_atoms": ["Mn 0.00 0.00 0.00", "S 0.00 2.18 1.46", "S 1.88 1.09 -1.46", "S 1.89 -1.09 1.46", "S -1.88 -1.09 1.46", "S 0.00 -2.18 -1.46", "S -1.89 1.09 -1.46", "Hf -1.78 3.08 0.00", "Hf 1.78 -3.08 0.00", "Hf 3.56 0.00 0.00", "Hf 1.78 3.08 0.00", "Hf -1.78 -3.08 0.00", "Hf -3.56 0.00 0.00"]}], "lowest_neutral_shapes_of_the_search": [{"method": "r²SCAN+rVV10, roughly, in the small cell", "above_the_lowest_eV": 0.0, "net_spin_μB": 3, "structure": "One Mn lies on a site of Hf, with 6 S at 2.40 Å and 6 Hf at 3.60 Å."}, {"method": "r²SCAN+rVV10, roughly, in the small cell", "above_the_lowest_eV": 1.15, "net_spin_μB": 5, "structure": "One Mn lies on a site of Hf, with 6 S at 2.39 (×4) and 2.67 (×2) Å and 6 Hf at 3.60 (×2) and 3.63 (×4) Å."}, {"method": "r²SCAN+rVV10, roughly, in the small cell", "above_the_lowest_eV": 2.11, "net_spin_μB": 5, "structure": "One Mn lies 0.25 Å along the normal from a site of Hf, with 6 S at 2.46, 2.48, 2.53, 2.55, 2.60 and 2.65 Å and 4 Hf at 3.51 (×2) and 3.69 (×2) Å. Of the host's atoms, these have drawn together: S–S from 3.63 to 2.13 Å. Of the host's atoms, these have drawn apart: Hf–S from 2.54 to 3.56 Å and Hf–S from 2.54 to 3.57 Å."}], "run_times": ["r²SCAN+rVV10 single point in our DFT code (36 atoms): 14 s on 4 vCPUs (AMD EPYC).", "r²SCAN+rVV10 rough relaxations of the search, up to eight in turn, in our DFT code, 19 runs (36 atoms): 62 to 2,389 s each on 4 vCPUs (AMD EPYC, Intel Xeon).", "relaxations with a learned potential, and not DFT (36 atoms): 8 s on one shared H100.", "relaxations with the learned potential PET-MAD, and not DFT (36 atoms): 134 s on 16 vCPUs (AMD EPYC).", "r²SCAN+rVV10 single point in our DFT code, 7 runs (108 atoms): 43 to 154 s each on 16 vCPUs (AMD EPYC, Intel Xeon).", "r²SCAN+rVV10 relaxation in our DFT code, 7 runs (108 atoms): 103 to 342 s each on 16 vCPUs (AMD EPYC, Intel Xeon).", "HSE06 single point in our DFT code (108 atoms): 17 s on one H200.", "HSE06 relaxation in our DFT code, 2 runs (108 atoms): 726 to 1,638 s each on 16 vCPUs (Intel Xeon).", "HSE06 relaxation in our DFT code, 7 runs (108 atoms): 15 to 27 s each on one H200.", "HSE06 relaxation in our DFT code, 3 runs (108 atoms): 20 to 35 s each on one H100.", "HSE06 search for a lower electronic state in our DFT code, 2 runs (108 atoms): 41 to 42 s each on one H100.", "r²SCAN+rVV10 search for a lower electronic state in our DFT code, 5 runs (108 atoms): 197 to 547 s each on 16 vCPUs (AMD EPYC, Intel Xeon).", "screened hybrid single point in our DFT code (108 atoms): 38 s on one H200.", "screened hybrid single point with a search for a lower electronic state in our DFT code, 2 runs (108 atoms): 93 to 98 s each on one H100.", "rev-vdW-DF2 single point in our DFT code (108 atoms): 30 s on 16 vCPUs (AMD EPYC).", "rev-vdW-DF2 relaxation with a search for a lower electronic state in our DFT code, 5 runs (108 atoms): 132 to 352 s each on 16 vCPUs (AMD EPYC, Intel Xeon).", "r²SCAN+rVV10 spin–orbit single point in our DFT code (108 atoms): 22 s on one H100.", "r²SCAN+rVV10 spin–orbit single point with a search for a lower electronic state in our DFT code, 2 runs (108 atoms): 35 to 40 s each on one H100.", "HSE06 search for a lower electronic state in our DFT code, 3 runs (108 atoms): 36 to 40 s each on one H200.", "screened hybrid single point with a search for a lower electronic state in our DFT code, 3 runs (108 atoms): 81 to 88 s each on one H200.", "r²SCAN+rVV10 spin–orbit single point with a search for a lower electronic state in our DFT code, 3 runs (108 atoms): 27 to 38 s each on one H200."]}